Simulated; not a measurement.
{"formula": "HfTa2Cr8Al", "space_group": "P3m1", "property": "plasma frequency and Fermi velocity", "method": {"name": "r²SCAN", "program": "The DFT code and BoltzTraP2 26.3.1", "known_error": "In our tests on 28 metals, its plasma frequencies missed the measured ones by 13% in the median and were mostly too high, most of all in the magnets Fe and FeSn, at 1.7 and 2.6 times the measured."}, "notes": ["BoltzTraP2 interpolated the bands from 173 irreducible k-points. The sums over the Fermi surface are at 300 K, without spin–orbit coupling. The plasma frequency is Drude's, unscreened. All electrons are taken to have one mean free path λ, which isn't calculated. Correlations that make electrons heavier are left out.", "The remaining notes are on the crystal's structure and ground state.", "r²SCAN puts the magnetic metals Cr, Fe and Co too low in energy beside many of their compounds, so one that has been made can seem unstable, most of all where that element is among its competing phases."], "values": {"plasma_frequency_eV": 3.2, "rms_fermi_velocity_1e5_m_per_s": 2.91, "resistivity_times_mean_free_path_1e-16_ohm_m2": 15.0, "lowest_plasma_frequency_eV": 3.1, "highest_plasma_frequency_eV": 3.41, "resistivity_times_mean_free_path_along_best_axis_1e-16_ohm_m2": 11.4, "resistivity_times_mean_free_path_along_worst_axis_1e-16_ohm_m2": 17.8}, "structure": {"cell": {"a": 4.865, "c": 7.983}, "sites": [["Hf", "1a", 0, 0, 0], ["Ta", "1b", "1/3", "2/3", 0.1267], ["Ta", "1b", "1/3", "2/3", 0.5033], ["Cr", "1c", "2/3", "1/3", 0.0615], ["Cr", "1c", "2/3", "1/3", 0.5619], ["Cr", "3d", 0.4974, 0.5026, 0.8084], ["Cr", "3d", 0.8368, 0.1632, 0.3165], ["Al", "1a", 0, 0, 0.6243]], "relaxed_in": "r²SCAN", "starting_structure": "a calculated one, made by putting other elements into a structure from the Materials Project or the Crystallography Open Database and relaxing it with the learned potential PET-OMat"}, "ground_state": {"method": "r²SCAN", "program": "dft", "energy_above_hull_meV_per_atom": 179, "magnetic_order": "none"}, "notes_on_the_results": {"notes": ["The plasma frequency is 3.10 eV in the ab plane and 3.41 along c, with a root mean square of 3.20. On their own k-mesh, these sums have 0.63 states per eV and atom at the Fermi level.", "The resistivity times λ is 17.8 × 10⁻¹⁶ Ω m² in the ab plane and 11.4 along c, with a harmonic mean of 15.0."]}, "run_times": {"this_property": ["r²SCAN single point with band energies (12 atoms, 320 k-points, bands at 54 k-points): 34 s on 4 vCPUs (AMD EPYC).", "r²SCAN single point with band energies, 2 runs (12 atoms, 320 k-points): 18 s (bands at 173 k-points) and 34 s (bands at 320 k-points) on 16 vCPUs (AMD EPYC).", "BoltzTraP2, band interpolation and Boltzmann transport, 2 runs (12 atoms): 6 s (11 bands, 54 irreducible k-points) and 7 s (12 bands, 173 irreducible k-points) on 4 vCPUs (AMD EPYC).", "Together these used 17 vCPU-minutes."]}}